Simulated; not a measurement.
{"formula": "MgF2", "space_group": "P4_2/mnm", "property": "point defect", "of": {"defect": "interstitial F"}, "method": {"name": "HSE06 supercell at one k-point, with the atoms held where r²SCAN left them after a search in PBEsol, and corrected for its size", "program": "VASP 6.6.1, with our DFT code for the band gap and the permittivities, and pydefect 0.10.1 for the correction", "known_error": "This sort of defect wasn't checked systematically, but donors' levels deeper than 0.1 eV were 0.3 eV from measured ones on average, and anion vacancies' 0.5 eV."}, "notes": ["Charges from +1 to −1 were calculated, in a supercell of 78 atoms whose images lie 9.7 Å apart. There, at one mean-value k-point, away from Γ, VASP relaxed eleven defect structures with PBEsol, and then, with r²SCAN, the best at each charge that the defect held. A relaxation stops, often at its first step in the second functional, once it is predicted to gain under 4 meV more in the first or 8 meV in the second, and that gain is counted. One that runs out of steps may have up to 50 meV left. The size correction (after Kumagai and Oba) uses a static permittivity of 4.6 to 5.4 by axis.", "Each charge's spin was chosen at a k-point that splits degenerate levels, and in PBEsol unless another came close there, so a higher one may be the true one. Only the nearest neighbours are listed, so longer bonds may be left out.", "The remaining notes are on the crystal's structure and ground state.", "The gap of a halide in r²SCAN is typically 25 to 35% too narrow, by our tests."], "caution": "Some of these results are doubtful; see the notes after them.", "values": {"host_band_gap_eV": 9.47, "stable_charges": [1, 0, -1], "transition_levels": [{"charges": "+1/0", "above_valence_band_eV": 0.46, "below_conduction_band_eV": 9.01}, {"charges": "0/-1", "above_valence_band_eV": 3.05, "below_conduction_band_eV": 6.43}]}, "structure": {"cell": {"a": 4.622, "c": 3.046}, "sites": [["Mg", "2a", 0, 0, 0], ["F", "4f", 0.303, 0.303, 0]], "relaxed_in": "r²SCAN", "starting_structure": "a calculated one from the Materials Project"}, "ground_state": {"method": "r²SCAN", "program": "our DFT code", "energy_above_hull_meV_per_atom": 0, "magnetic_order": "none"}, "notes_on_the_results": {"notes": ["VASP then ran HSE06 on three of the defect's structures and on the perfect cell, with the atoms held. Those are the states that were stable in r²SCAN or might become so, and the hybrid hasn't tested any other charge. The valence-band top is the perfect cell's highest level, moved by r²SCAN's step from its k-point to the true top, and the gap of 9.5 eV is HSE06's by our DFT code.", "As the Fermi level rises through the gap, the defect's charge goes from +1 to 0, then −1. (+1/0) lies 0.46 eV above the valence-band top and 9.01 eV below the conduction-band bottom. (0/−1) lies 3.05 eV above the valence-band top and 6.43 eV below the conduction-band bottom.", "Counting from the valence-band top, the study from r²SCAN's energies, in the same gap, has (+1/0) at 0.80 eV; (0/−1) at 3.17 eV.", "At a charge of −1, it has 4 Mg at 2.07 to 2.35 Å and 4 F at 2.22 to 2.45 Å, and one F atom has moved 1.0 Å away from it. At a charge of 0, with one unpaired electron and 94% of the atoms' spin on two F, it has 1 F at 1.88 Å and 2 Mg at 2.01 to 2.16 Å, and one F atom has moved 1.0 Å away from it. At a charge of +1, it has 2 F at 1.64 to 1.88 Å and 1 Mg at 2.00 Å.", "At a charge of +1, HSE06 leaves a force of 1.6 eV/Å, net of any in the perfect cell, on an atom, so that state might gain up to some tenths of an eV by relaxing.", "In the study in r²SCAN, the last hole at a charge of +1 is bound hardly more deeply, if at all, than one that traps itself in the perfect crystal, which gains 1.42 eV with its self-interaction avoided. So it may belong or pass to the host, and that charge may not be stable. HSE06 often makes so wide a gap too narrow, by a few tenths of an eV or, in the widest, by over 2 eV, so levels may lie further from one edge or both than is given, and one just inside the true gap may be missed.", "The remaining notes are on the crystal's structure and ground state.", "The crystal's relaxation began in space group Pnnm with 6 atoms in the primitive cell, and ended within 0.03 Å of the higher symmetry of space group P4_2/mnm."]}, "run_times": {"this_property": ["Our DFT code, r²SCAN single point (6 atoms, 128 k-points): 4 s on 4 vCPUs (AMD EPYC).", "Our DFT code, HSE06 single point with band energies (6 atoms, 108 k-points, bands at 2 k-points): 10 s on 16 vCPUs (AMD EPYC).", "Our DFT code, r²SCAN single point with band energies (6 atoms, 490 k-points, bands at 4 k-points): 8 s on 4 vCPUs (AMD EPYC).", "Our DFT code, r²SCAN DFPT Γ-point phonons, permittivity and Born charges with their ground state (6 atoms, 128 k-points, further k-points of its own for the field's response): 13 s on 4 vCPUs (AMD EPYC).", "pydefect, finite-size charge corrections, 13 runs: 2 to 3 s each on 4 vCPUs (AMD EPYC), summing to 31 s.", "Its runs, timed or not, include those on the perfect crystal, and the semilocal search for the defect's structures."]}}